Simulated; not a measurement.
{"formula": "CrMoO4Cl", "space_group": "C2/m", "property": "magnetic ground state among collinear orders", "method": {"name": "r²SCAN+U (U = 1 eV on Cr and 2.7 eV on Mo)", "program": "dft", "known_error": "On oxides and halides with a U in our tests, it told rightly whether a magnet has a net moment or is an antiferromagnet in 158 of 184, missed measured ordered moments by 0.3 μB on average, and gave an order to 10 of 11 that really have none. Its competing phases and elements may have used any of our builds. Put on one zero, their energies agreed within 0.13 meV per atom in nine of ten, but about one magnetic run in fifty ended in another state."}, "notes": ["The moments are spins alone, and a site's is that within a sphere whose radius is about 0.4 of its atom's shortest bond.", "In our tests on oxides, the gap in r²SCAN with a U missed measured ones by 0.5 eV on average, and was about as often too wide as too narrow."], "caution": "Some of these results are doubtful; see the notes after them.", "values": {"magnetic_order": "antiferromagnetic", "kind_of_order_is_decided_in_this_method": true, "net_moment_μB_per_formula_unit": 0.0, "site_moments_μB": {"Cr": [2.4, -2.4]}, "list_of_orders": [{"order": "the ground state's order (spins opposed in none of the Cr–Cr pairs at 3.50 Å, none at 5.42 Å and half at 5.56 Å)", "energy_meV_per_magnetic_atom": -4.2}, {"order": "spins opposed in none of the Cr–Cr pairs at 3.50 Å, all at 5.42 Å and half at 5.56 Å", "energy_meV_per_magnetic_atom": -3.3}, {"order": "spins opposed in none of the Cr–Cr pairs at 3.50 Å, none at 5.42 Å and all at 5.56 Å", "energy_meV_per_magnetic_atom": -1.7}, {"order": "spins opposed in none of the Cr–Cr pairs at 3.50 Å, all at 5.42 Å and none at 5.56 Å", "energy_meV_per_magnetic_atom": -1.7}, {"order": "parallel spins", "energy_meV_per_magnetic_atom": 0}, {"order": "spins opposed in all of the Cr–Cr pairs at 3.50 Å, none at 5.42 Å and half at 5.56 Å", "energy_meV_per_magnetic_atom": 1.6}]}, "structure": {"cell": {"a": 8.855, "b": 6.736, "c": 8.822, "beta": 119.07}, "sites": [["Cr", "4i", 0.0432, 0, 0.216], ["Mo", "4i", 0.3098, 0, 0.6746], ["O", "4i", 0.1214, 0, 0.6951], ["O", "4i", 0.2457, 0, 0.4501], ["O", "8j", 0.0612, 0.2897, 0.2261], ["Cl", "4i", 0.2005, 0, 0.0647]], "relaxed_in": "r²SCAN+U (U = 1 eV on Cr and 2.7 eV on Mo)", "starting_structure": "a calculated one from the Alexandria database"}, "ground_state": {"method": "r²SCAN+U", "program": "dft", "energy_above_hull_meV_per_atom": 13}, "notes_on_the_results": {"notes": ["By their coarse meshes of k-points, the list's energies can be several meV off.", "Spins are parallel out to 5.42 Å, and opposed in half of the Cr–Cr pairs at 5.56 Å and in half at 5.66 Å. The spins form alternating (110) layers, 5.1 Å apart.", "This is the lowest state found from 13 collinear starts. The list's distances and energies, per Cr, are from rougher runs with fewer k-points, on the structure relaxed from parallel spins. With the full k-points, and relaxed only where that promised a gain, this state lies 4.2 meV per Cr below parallel spins. Relaxing this order promised next to no gain, so its structure is the one to which the parallel start relaxed. The list leaves out further states, from +1.7 up."]}}